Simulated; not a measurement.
{"formula": "Sr4Sb3", "space_group": "I-43d", "property": "electric field gradients and quadrupole couplings", "method": {"name": "r²SCAN+rVV10", "program": "dft", "known_error": "In our tests on 74 crystals, 83 quadrupole couplings of various elements lay typically 10% from the measured ones, and within 25% four times in five, though small ones can be far off."}, "notes": ["The gradients are for atoms at rest. Vzz is the tensor's principal value of largest size. A coupling is the size of eQVzz/h, for the isotope's tabulated quadrupole moment Q (Stone, IAEA, INDC(NDS)-0833, 2021).", "Spin–orbit coupling is left out, which can move the gradients at and beside Sb. In our tests it moved some heavy elements' by next to nothing, and Bi's in Bi₂Se₃ by over half."], "caution": "Some of these results are doubtful; see the notes after them.", "structure": {"cell": {"a": 9.945}, "sites": [["Sr", "16c", 0.0731, 0.0731, 0.0731], ["Sb", "12a", 0.375, 0, 0.25]], "relaxed_in": "r²SCAN+rVV10", "starting_structure": "a calculated one, made by putting other elements into a structure from the Materials Project or the Crystallography Open Database and relaxing it with the learned potential PET-OMat"}, "values": {"sites": {"Sr": {"Vzz_1e21_V_per_m2": -2.01, "asymmetry": 0.0, "isotope": "87Sr", "quadrupole_coupling_size_MHz": 14.9, "highest_NQR_line_MHz": 2.48}, "Sb": {"Vzz_1e21_V_per_m2": 4.71, "asymmetry": 0.0, "Vzz_axis": "along ⟨100⟩", "isotope": "121Sb", "quadrupole_coupling_size_MHz": 61.9, "highest_NQR_line_MHz": 18.6}}}, "ground_state": {"method": "r²SCAN+rVV10", "program": "dft", "energy_above_hull_meV_per_atom": 30, "magnetic_order": "none"}, "notes_on_the_results": {"notes": ["Among the atoms of Sb, Vzz lies along 3 different directions.", "By Löwdin's projections, Sb's p orbital along the axis of Vzz holds 1.29 electrons, and the two across it 1.31 each on average. These counts move charge from anions to cations, so they compare only between sites with like neighbours, and to about 0.03 electron. In our tests an imbalance of under 0.2 electron followed the gradient poorly.", "At Sr, a coarser mesh of k-points may change the gradient by up to a quarter, or by 0.04 × 10²¹ V/m² where it is small.", "The remaining notes are on the crystal's structure and ground state.", "The crystal lies 30 meV per atom above another structure of this formula, one from OQMD in space group Pbam.", "Spin–orbit coupling takes the ground state's density of states at the Fermi level from 0.84 to 0.61 per eV per atom. So large a change may come from a sharp peak, and is then unreliable."]}, "run_times": {"this_property": ["r²SCAN+rVV10 single point with electric field gradients (14 atoms, 8×8×8 k-mesh): 21 s on 16 vCPUs (Intel Xeon).", "r²SCAN+rVV10 single point with electric field gradients (14 atoms, 6×6×6 k-mesh): 64 s on 4 vCPUs (Intel Xeon).", "r²SCAN+rVV10 single point (14 atoms, 6×6×6 k-mesh): 91 s on 4 vCPUs (Intel Xeon).", "Together these used 16 vCPU-minutes."]}}